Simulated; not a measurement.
{"film": "amorphous In–Zn oxide (In:Zn = 5:1)", "defect": "none", "method": "Plane-wave PAW DFT in VASP 6.6.1, with the potentials In_d, Ga_d_GW, Zn, O and H, at 450 eV, in a periodic amorphous cell of about 72 metal atoms, made self-consistent at the one k-point (¼, ¼, ¼). Each run begins with a rough one in PBEsol, which in a charged cell gives a BRMIX warning, as it starts from neutral atoms. Every run is a single point at a structure that r²SCAN relaxed in our DFT code, in a cell that a learned potential had quenched. r²SCAN and LAK are meta-GGAs, and HSE06 is a screened hybrid. A shift is a core electron's binding energy, as XPS sees it, less its element's mean in the perfect cell. An initial-state shift has no hole, and is that of the depth of r²SCAN's 1s level, for the metals too. A shift with the hole comes from the cost in total energy of taking an electron from one atom's O 1s, In 3d, Ga 2p or Zn 2p shell and out of the cell, while the valence electrons relax, without spin, and the atoms and the other core electrons are held. That cost less the 1s level's depth is set against its mean over eight O, or two atoms of that metal, drawn at random from the perfect cell, and the difference is added to the initial-state shift. So a cell's drawn atoms of one element have the same mean shift in every method, and the methods' agreement on the metals is partly by construction. The crystals were relaxed in r²SCAN in VASP, and then run likewise. In, Ga and Zn count as bonded to O within 2.65, 2.35 and 2.5 Å, and to H within 2.45, 2.2 and 2.25, and H to O within 1.3.", "film's_making": "The film is modelled by 7 cubic, periodic and stoichiometric cells of 174 atoms, with no surface and no hydrogen of their own. A learned potential cooled each from a melt, at 30 K/ps from 1,900 to 700 K, at no pressure. Most compositions were cooled more slowly, but those like this one then tend to crystallise. 1 more of this film's cells was dropped for beginning to crystallise. r²SCAN relaxed the cells to zero pressure, though a cube keeps a shear stress of about 1 GPa, and aged them: it put a vacancy (neutral, and +2) or a proton at each O, or a hydride beside each metal atom, relaxed, undid that and relaxed again, and kept any form that was over 0.04 eV lower with no O–O or metal–metal bond. A wider search can still find lower ones. A sputtered or ALD film isn't made so, and its structure may differ.", "known_errors": "An initial-state shift can have the wrong sign beside a defect: in our first 450 or so defects, r²SCAN's hole added 0.4 to 1.0 eV at a hydroxyl, and took 0.3 to 1.0 eV from a metal with trapped electrons, 0.2 ± 0.1 from a hydride's metal and 0.1 ± 0.2 from an O beside a vacancy. Beside a charged defect that was alone, with no free carriers, the shifts would be roughly 0.2 eV higher for each positive charge and lower for each negative one, which can be 100% of them, and that isn't added. The few drawn atoms leave the zero of the shifts with a hole unsure by about 0.04 eV, or 8% of a shift of 0.5 eV. In five defects' cells, a cutoff of 600 eV or four k-points moved r²SCAN's shifts by at most 0.01 eV, or 2% of their mean size. Between gases, such shifts were within about 5% of those of PySCF with all electrons, though each metal had only two or three gases. No larger cell was tried, and no second code has repeated a film.", "lab_check": "Against hydroxyls' measured O 1s shifts in eight crystalline hydroxides and oxyhydroxides, r²SCAN's were 14% (0.16 eV) off on average, mostly too small, which passes our bar of 25%. LAK's and HSE06's were 12% off. In amorphous InGaZnO₄, ZnGa₂O₄ and ZnAl₂O₄, seven separations of O 1s from a metal's line, less the same in that metal's own oxide, were 92% (0.23 eV) off in r²SCAN, which misses that bar, though the sources themselves scatter by 0.1 to 0.3 eV. The shifts of metal–metal bonds in GaSe and InSe had the right sign and were 33% too small, but are too few for a test. No shift at a vacancy or a hydride was checked.", "summary_of": "XPS shifts", "density_g/cm³": 6.63, "cells": 7, "the In 3d shift of an atom drawn at random, with the hole, in eV": {"values": 14, "mean": {"r²SCAN": -0.07, "LAK": -0.07, "HSE06": -0.07}, "standard_deviation": {"r²SCAN": 0.23, "LAK": 0.24, "HSE06": 0.24}, "least": {"r²SCAN": -0.43, "LAK": -0.45, "HSE06": -0.43}, "most": {"r²SCAN": 0.32, "LAK": 0.33, "HSE06": 0.32}, "mean_by_the_atom's_neighbours,_or_for_a_hydroxyl's_H_by_its_O's": {"5 O (3 values)": {"r²SCAN": 0.07, "LAK": 0.06, "HSE06": 0.09}, "6 O (11 values)": {"r²SCAN": -0.11, "LAK": -0.1, "HSE06": -0.11}}}, "the O 1s shift of an atom drawn at random, with the hole, in eV": {"values": 56, "mean": {"r²SCAN": -0.02, "LAK": -0.02, "HSE06": -0.02}, "standard_deviation": {"r²SCAN": 0.3, "LAK": 0.31, "HSE06": 0.31}, "least": {"r²SCAN": -0.78, "LAK": -0.77, "HSE06": -0.82}, "most": {"r²SCAN": 0.57, "LAK": 0.58, "HSE06": 0.58}, "mean_by_the_atom's_neighbours,_or_for_a_hydroxyl's_H_by_its_O's": {"In2Zn2 (3 values)": {"r²SCAN": -0.08, "LAK": -0.1, "HSE06": -0.11}, "In3 (17 values)": {"r²SCAN": -0.17, "LAK": -0.17, "HSE06": -0.17}, "In3Zn (16 values)": {"r²SCAN": 0.04, "LAK": 0.02, "HSE06": 0.03}, "In4 (18 values)": {"r²SCAN": 0.14, "LAK": 0.14, "HSE06": 0.14}}}, "the Zn 2p shift of an atom drawn at random, with the hole, in eV": {"values": 14, "mean": {"r²SCAN": 0.04, "LAK": 0.04, "HSE06": 0.04}, "standard_deviation": {"r²SCAN": 0.21, "LAK": 0.23, "HSE06": 0.22}, "least": {"r²SCAN": -0.31, "LAK": -0.31, "HSE06": -0.32}, "most": {"r²SCAN": 0.46, "LAK": 0.5, "HSE06": 0.48}}, "the binding energy of O 1s less In 3d's, less the same in crystalline In₂O₃, in eV": {"values": 7, "mean": {"r²SCAN": -0.15, "LAK": -0.16, "HSE06": -0.16}, "standard_deviation": {"r²SCAN": 0.04, "LAK": 0.03, "HSE06": 0.03}, "least": {"r²SCAN": -0.2, "LAK": -0.2, "HSE06": -0.2}, "most": {"r²SCAN": -0.11, "LAK": -0.12, "HSE06": -0.11}}, "the binding energy of O 1s less Zn 2p's, less the same in crystalline ZnO, in eV": {"values": 7, "mean": {"r²SCAN": -0.54, "LAK": -0.52, "HSE06": -0.49}, "standard_deviation": {"r²SCAN": 0.07, "LAK": 0.08, "HSE06": 0.08}, "least": {"r²SCAN": -0.64, "LAK": -0.62, "HSE06": -0.6}, "most": {"r²SCAN": -0.41, "LAK": -0.35, "HSE06": -0.34}}}